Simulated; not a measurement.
{"formula": "CdFe2I8", "space_group": "C2/m", "property": "orbital make-up of the electronic states", "method": {"name": "r²SCAN+U+rVV10 (U = 2.5 eV on Fe), with Löwdin's projections of the states", "program": "our DFT code", "known_error": "In our tests on eleven compounds of Cr to Ni, VASP's U, which acts on other orbitals than our DFT code's, gave the d states 1 to 9 points more of the valence edge, in one made the lowest empty state another band's, and moved the d states' centre up by up to 0.4 eV and the anion's p down by up to 0.6 in the five where those were compared, while another choice of orbitals often changes a share by 10 to 60% of itself."}, "notes": ["Our DFT code projects the states on free atoms' orbitals, made orthogonal by Löwdin's method, and our own script averages over energy, so counts and shares are approximate.", "A shell's centre is the mean energy of the middle 80% of its filled states, over all its element's atoms, and its marks are the means around their 10% and 90% points. Its count includes its share of the bonds, so a formally empty shell has one too.", "In our tests against measurement (in arXiv:1505.05245 and arXiv:2007.11150), r²SCAN put the d states of Zn and Cd 1.6 to 3.2 eV too high.", "Energies are from the valence-band top, and states are counted down to −12 eV, or −17 for Cd 4d and I 5p. A shell may have gaps between its marks, so its centre is a mean and needn't be a level. Weight in a distant band can pull a mark far out, and the centre too.", "The U lowers the filled states of the shell that it acts on and raises the empty ones, so these figures depend on its size.", "The shares of the highest filled and the lowest empty state are means over any states that are degenerate with them. Those within 0.3 eV can differ, since a flatter band nearby can outweigh that state.", "The rest of the states lies in shells that aren't named, such as most elements' outer s, or in no orbital, as between the atoms. Most metals' empty p shells aren't projected on, so their neighbours' counts and shares take in part of that weight.", "These states are calculated without spin–orbit coupling, which would split I 5p.", "The remaining notes are on the crystal's structure and ground state.", "In our tests on five chlorides and bromides, the gap in r²SCAN with a U was up to 1.5 eV too narrow.", "With spin–orbit coupling a gap in r²SCAN+U+rVV10 is usually too narrow, so it needn't be nearer the real one than the gap without.", "r²SCAN+U+rVV10 can choose the wrong magnetic order, or give one to a crystal that really has none."], "caution": "The crystal's structure or ground state is in some doubt; see the notes after the results.", "values": {"filled_shells": {"Cd 4d": {"electrons_per_atom": 10.0, "centre_eV": -7.93, "lower_mark_eV": -8.0, "upper_mark_eV": -7.9}, "Fe 3d": {"electrons_per_atom": 6.1, "centre_eV": -5.44, "lower_mark_eV": -6.2, "upper_mark_eV": -1.3}, "I 5p": {"electrons_per_atom": 5.4, "centre_eV": -1.49, "lower_mark_eV": -3.3, "upper_mark_eV": -0.3}}, "shares_within_0.3_eV_of_the_valence_band_top_percent": {"I 5p": 94, "Fe 3d": 4, "the rest": 1}, "shares_within_0.3_eV_of_the_conduction_band_bottom_percent": {"Fe 3d": 66, "I 5p": 30, "the rest": 4}, "shares_of_the_highest_filled_state_percent": {"I 5p": 98, "Fe 3d": 1}, "shares_of_the_lowest_empty_state_percent": {"Fe 3d": 67, "I 5p": 29, "the rest": 4}}, "structure": {"cell": {"a": 14.621, "b": 8.515, "c": 6.887, "beta": 92.54}, "sites": [["Cd", "2a", 0, 0, 0], ["Fe", "4i", 0.174, 0, 0.6248], ["I", "4i", 0.1751, 0, 0.2517], ["I", "4i", 0.3383, 0, 0.7445], ["I", "8j", 0.0857, 0.2409, 0.7527]], "relaxed_in": "r²SCAN+U+rVV10 (U = 2.5 eV on Fe)", "starting_structure": "a guess, made by putting other elements into another crystal's structure, and relaxing or resizing it with learned potentials"}, "ground_state": {"method": "r²SCAN+U+rVV10", "program": "our DFT code", "energy_above_hull_meV_per_atom": 84, "magnetic_order": "antiferromagnetic"}, "notes_on_the_results": {"notes": ["The remaining notes are on the crystal's structure and ground state.", "The crystal's relaxation moved far from the starting structure.", "The ground state's band edges weren't searched for again with spin–orbit coupling, so its gap with that may be too wide."]}, "run_times": {"this_property": ["Our DFT code, r²SCAN+U+rVV10 single point with density of states (22 atoms, 36 k-points, 224-point k-mesh for the density of states, spin-polarised): 7.1 min on 16 vCPUs (Intel Xeon)."]}}